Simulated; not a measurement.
{"property": "how strain changes a point defect's energies", "host": "fluorite-type NiSi2", "formula": "NiSi2", "defect": "vanadium on a site of Ni", "symbol": "V_Ni", "method": "Plane-wave PAW DFT, in a supercell of 96 sites with 6×6×6 k-points, Methfessel–Paxton smearing of 0.2 eV and the defect's own symmetry, at 0 K and without vibrations, dispersion or spin–orbit coupling. It started on that site and was rattled and relaxed, and no other site was searched. PBEsol relaxed the atoms to 0.005 eV/Å without strain, and to 0.01 at each strain of the series. r²SCAN and RPBE each moved the atoms again, without strain. Each method has its own lattice and elastic constants, and its cutoff's middle is 390 eV in PBEsol, 570 eV in r²SCAN and 390 eV in RPBE. Each relaxed cell was searched for lower electronic states of that symmetry. A strained one starts from the unstrained structure and magnetic order, so another form may come lower under strain. Dipoles come from the stress less the perfect supercell's, averaged over the defect's own symmetry.", "known_error": "On about 4×4×4 k-points the main method (PBEsol, or RPBE in Fe, Co and Ni) missed 63 measured volumes of solutes and vacancies in elemental metals by just over 25% of their mean size on average, with every clear sign right, which narrowly fails a mark that was set beforehand. It was worst in iron and for both vacancies that were checked, whose contractions came out about twice the measured ones. No compound was checked. The series' departures from straight lines depend on the k-mesh, and are unsure.", "definitions": "Strain and stress are positive in tension. The conventional cell's a lies along x and its b in the plane of x and y, and tensors are listed as xx, yy, zz, yz, xz and xy. The elastic dipole is minus the formation energy's slope in the strain, with the atoms' chemical potentials fixed. The relaxation volume is that energy's slope in the pressure, where 1 Å³ is 6.24 meV/GPa. It's the crystal's change of volume at a fixed number of sites. An atom's listed neighbours are only its nearest, and may leave out bonds that are over about a tenth longer. Under biaxial strain the crystal is a film on the named plane with a free face, and under uniaxial stress a bar along the named direction with free sides, both by linear elasticity.", "notes": [], "host_crystal": {"space_group": "Fm-3m", "a_b_c_Å": {"PBEsol": [5.39, 5.39, 5.39], "r²SCAN": [5.386, 5.386, 5.386], "RPBE": [5.479, 5.479, 5.479]}, "volume_per_atom_Å3": {"PBEsol": 13.05, "r²SCAN": 13.02, "RPBE": 13.7}, "bulk_modulus_GPa": {"PBEsol": 160, "r²SCAN": 162, "RPBE": 138}, "elastic_constants_in_PBEsol_GPa": {"C11": 198, "C12": 141, "C44": 81}}, "structure_in_PBEsol": {"point_group_within_0.04_Å": "m-3m", "in_words": "One V has 8 Si at 2.37 Å, and lies on a site of Ni, which in the perfect crystal has 8 neighbours at a mean 2.33 Å.", "nearest_atoms_Å": ["V 0.00 0.00 0.00", "Si 1.37 1.37 1.37", "Si -1.37 1.37 -1.37", "Si -1.37 -1.37 1.37", "Si -1.37 -1.37 -1.37", "Si 1.37 1.37 -1.37", "Si 1.37 -1.37 1.37", "Si 1.37 -1.37 -1.37", "Si -1.37 1.37 1.37"]}, "change_in_the_cell's_moment_μB": {"PBEsol": 0.0, "r²SCAN": 1.6, "RPBE": 1.2}, "guest's_moment_μB": {"PBEsol": 0.0, "r²SCAN": 1.1, "RPBE": 0.8}, "Bader_charges_and_volumes_in_PBEsol": "V +0.44 e and 10.5 Å³; the perfect host's Ni -0.98 e and 13.4 Å³; the perfect host's Si +0.49 e and 12.9 Å³", "elastic_dipole_eV": {"PBEsol": [2.4, 2.4, 2.4, 0.0, 0.0, 0.0], "r²SCAN": [5.2, 5.2, 5.2, 0.0, 0.0, 0.0], "RPBE": [3.2, 3.2, 3.2, 0.0, 0.0, 0.0]}, "relaxation_volume_Å3": {"PBEsol": 2.4, "r²SCAN": 5.1, "RPBE": 3.7}, "slopes_of_the_formation_energy": {"meV_per_%_of_biaxial_strain": {"(0 0 1)": {"PBEsol": -14, "r²SCAN": -32, "RPBE": -18}}, "meV_per_%_of_strain_under_uniaxial_stress": {"[1 0 0]": {"PBEsol": -4, "r²SCAN": -9, "RPBE": -5}}}, "agreement_of_the_methods": "Each of the defect's volumes and slopes has 3 methods. Of the 3 that aren't close to zero, they agree on every sign, and their range is a median 56% of the largest size.", "series_in_PBEsol": {"hydrostatic_pressure": {"volume_change_%": [-1.5, 0.0, 1.5], "pressure_GPa": [2.49, 0.0, -2.32], "defect": {"change_in_formation_energy_meV": [37, 0, -36], "mean_distance_from_V_to_its_8_nearest_Si_Å": [2.359, 2.373, 2.386]}}, "biaxial_strain_on_(0 0 1)": {"strain_%": [-2.0, -1.0, 0.0, 1.0, 2.0], "stress_GPa": [-3.0, -1.44, 0.0, 1.37, 2.76], "volume_change_per_unit_strain": 0.57, "defect": {"change_in_formation_energy_meV": [107, 39, 0, 10, 40], "mean_distance_from_V_to_its_8_nearest_Si_Å": [2.362, 2.367, 2.373, 2.379, 2.385]}}, "uniaxial_stress_along_[1 0 0]": {"strain_%": [-1.0, 0.0, 1.0], "stress_GPa": [-0.8, 0.0, 0.81], "volume_change_per_unit_strain": 0.17, "defect": {"change_in_formation_energy_meV": [14, 0, 5], "mean_distance_from_V_to_its_8_nearest_Si_Å": [2.371, 2.373, 2.374]}}}, "run_times": ["PBEsol relaxation, in the DFT code (96 atoms): 25 s on 32 vCPUs (AMD EPYC).", "PBEsol relaxation and search for lower states of the perfect supercell, in the DFT code (96 atoms): 55 s on 16 vCPUs (AMD EPYC).", "PBEsol relaxation and search for lower states, in the DFT code (96 atoms): 87 s on 32 vCPUs (AMD EPYC).", "PBEsol relaxations and searches for lower states under strain of the perfect supercell, in the DFT code, 3 runs (96 atoms): 97 to 246 s each on 16 vCPUs (AMD EPYC).", "PBEsol relaxations and searches for lower states under strain, in the DFT code, 3 runs (96 atoms): 206 to 828 s each on 32 vCPUs (AMD EPYC, Intel Xeon).", "r²SCAN relaxation and search for lower states of the perfect supercell, in the DFT code (96 atoms): 91 s on 16 vCPUs (AMD EPYC).", "r²SCAN relaxation and search for lower states, in the DFT code (96 atoms): 217 s on 32 vCPUs (Intel Xeon).", "RPBE relaxation and search for lower states of the perfect supercell, in the DFT code (96 atoms): 55 s on 16 vCPUs (AMD EPYC).", "RPBE relaxation and search for lower states, in the DFT code (96 atoms): 73 s on 32 vCPUs (AMD EPYC)."]}